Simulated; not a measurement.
{"formula": "V5W4Mn", "space_group": "P4/mmm", "property": "plasma frequency and Fermi velocity", "method": {"name": "r²SCAN", "program": "The DFT code and BoltzTraP2 26.3.1", "known_error": "In our tests on 28 metals, its plasma frequencies missed the measured ones by 13% in the median and were mostly too high, most of all in the magnets Fe and FeSn, at 1.7 and 2.6 times the measured."}, "notes": ["BoltzTraP2 interpolated the bands from 891 irreducible k-points. The sums over the Fermi surface are at 300 K, without spin–orbit coupling. The plasma frequency is Drude's, unscreened. All electrons are taken to have one mean free path λ, which isn't calculated. Correlations that make electrons heavier are left out.", "These are the figures of the magnetic order that is given, and can change much with that order.", "The remaining notes are on the crystal's structure and ground state.", "r²SCAN can give a metal moments that are too large, or that the real one lacks, and can choose the wrong order."], "structure": {"cell": {"a": 3.052, "c": 15.271}, "sites": [["V", "1a", 0, 0, 0], ["V", "2g", 0, 0, 0.202], ["V", "2g", 0, 0, 0.4028], ["W", "2h", 0.5, 0.5, 0.1008], ["W", "2h", 0.5, 0.5, 0.3027], ["Mn", "1d", 0.5, 0.5, 0.5]], "relaxed_in": "r²SCAN", "starting_structure": "a calculated one from the Alexandria database"}, "values": {"plasma_frequency_eV": 5.67, "rms_fermi_velocity_1e5_m_per_s": 5.15, "resistivity_times_mean_free_path_1e-16_ohm_m2": 8.72, "lowest_plasma_frequency_eV": 4.2, "highest_plasma_frequency_eV": 6.28, "resistivity_times_mean_free_path_along_best_axis_1e-16_ohm_m2": 7.04, "resistivity_times_mean_free_path_along_worst_axis_1e-16_ohm_m2": 16.7, "spin_polarisation_of_current_percent": -10}, "ground_state": {"method": "r²SCAN", "program": "dft", "energy_above_hull_meV_per_atom": 26, "magnetic_order": "ferrimagnetic"}, "notes_on_the_results": {"notes": ["The plasma frequency is 6.28 eV in the ab plane and 4.20 along c, with a root mean square of 5.67.", "The resistivity times λ is 7.04 × 10⁻¹⁶ Ω m² in the ab plane and 16.7 along c, with a harmonic mean of 8.72.", "The mean plasma frequency is 3.80 eV for the majority spin and 4.21 eV for the minority spin, which add in squares. In these sums the two spins have 0.34 and 0.32 states per eV and atom, with root-mean-square velocities of 4.80 and 5.50 × 10⁵ m/s. With one relaxation time, the current's spin polarisation is 10%, in favour of the minority spin."]}, "run_times": {"this_property": ["r²SCAN single point with band energies, 8 runs (10 atoms, 784 k-points, spin-polarised): from 19 s (bands at 63 k-points) to 37 s (bands at 320 k-points) on 16 vCPUs (AMD EPYC), summing to 4.0 min.", "BoltzTraP2, band interpolation and Boltzmann transport, 4 runs (10 atoms, 28 bands): from 9 s (366 irreducible k-points) to 17 s (891 irreducible k-points) on 4 vCPUs (AMD EPYC), summing to 48 s.", "Together these used 68 vCPU-minutes."]}}